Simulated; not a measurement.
{"film": "amorphous SiO₂", "gas": "NH₃", "bond": "Si–O", "reaction": "Si–O + NH₃ → Si–NH₂ + H–O", "method": "Plane-wave PAW DFT in VASP 6.6.1, at Γ, in fixed periodic cells with one molecule and no spin. The learned potential PET-MAD, with D3(BJ), proposed paths from each bond's roomiest sides, chose the bonds that DFT repeats, and chose the optimiser's steps. r²SCAN+rVV10 converged every minimum and saddle on its own forces at 400 eV, and relaxed down both sides of each saddle. Vibrations, and the energies that an outcome or a doubt quotes, are also at those settings. The other energies are single points at those structures, at 600 eV and with harder PAW datasets for most non-metals, in r²SCAN+rVV10, r²SCAN, rev-vdW-DF2 and PBE0-D3(BJ), of which the last three may prefer other structures. The top and the products were also tried as a triplet and with opposed spins, in r²SCAN+rVV10.", "cells": "The film is modelled by 6 periodic cells, with no surface, which were chosen from 12 for a low energy, a wide gap and few dangling bonds. First the learned potential PET-MAD-S 1.6 quenched them from the melt at a median of about 80 K/ps, with springs to keep hot anions from pairing. r²SCAN, in an earlier build of our DFT code, then aged each by keeping whichever of over 100 local disturbances lowered it, and r²SCAN+rVV10 relaxed it to zero stress. This record uses 3 of them, with their atoms relaxed again in VASP.", "atoms_in_a_cell": {"O": 72, "Si": 36}, "check_against_measurements": "These reactions missed our check against the literature, which is thin, and covers only H₂O and H₂ at Si–O, Ge–O, Si–Si and Si–N. With zero-point energies, r²SCAN+rVV10's lowest energies of reaction were 0.5 to 1.6 eV under four measured enthalpies, in silica, a sodium silicate and amorphous silicon, with one sign right. That mean error of 1.1 eV, or 530% of their size, misses both our first mark of 35% and the looser 0.3 eV that replaced it. Looking afterwards, we found each measured value between our lowest and typical ones, so these quickly made cells' most strained bonds are probably weaker than those that such measurements see. Only two of three measured orders were right, as H₂ came out harder to free from silicon than from its nitride. Two barriers met their mark of 25% on average, which says little: H₂'s release from silicon was 36% too high, and SiO₂'s typical barrier for H₂O matched a value that a model only extrapolates from the growth of cracks.", "known_errors": "In 14 such reactions of small molecules, all four functionals put the top too low against CCSD(T), by 0.16 to 0.23 eV on average (12 to 18%). So their agreement doesn't bound the error, and a rate may be 10³ to 10⁴ times too high at 25 °C, though tunnelling would raise the true one. Their energies of reaction were 0.03 to 0.05 eV off (4 to 8%). At 26 bonds in films, none of them a sulphide or selenide, our second DFT code agreed in r²SCAN+rVV10 to about 0.01 eV (1 to 2%). So did a 2×2×2 mesh, but for In₂O₃ and silicon's Si–Si, where it was 0.05 to 0.08 eV higher (3 to 13%). The search can miss the molecule's lowest pose near a bond, which leaves a barrier too low. The rest is by the learned potential. In a cell twice as wide, tops moved by 0.05 eV on average (3%) and products by 0.08 eV (13%), mostly down. The choice of random bonds leaves a typical value unsure by about 0.2 eV (11% of a top, and 27% of an energy of reaction), and a lowest value depends on these cells' few most strained bonds. In eight cases of silicon's compounds with no metal, a search with twice the effort moved no lowest or median top or energy of reaction by over 0.07 eV (7% of their mean size).", "definitions": "The molecule H–Y splits across one of the film's bonds M–X, to give M–Y and X–H. Here M is Si, X is O, and Y is the molecule's N. Energies over the free gas include the strain of making room in a cell of fixed volume, which a surface would spare, and which can outweigh the bonds' own energies in a dense film or for a large molecule. The molecule reacts alone, inside the film. A second molecule, a surface, a charge or a radical can lower the barrier greatly. Other reactions, as where H goes to an atom that isn't bonded to M, weren't searched, and may be easier or end lower. These products too may lie lower once they have moved further apart. The top is the path's highest saddle, and the barrier counts from the lowest minimum found before it, which is usually the intact molecule near the bond or bound to M. Its way through the film to that minimum isn't included, and may be the slower step. The potential also proposed other forms of the molecule and of the products near the path's two ends, and the ways between those and the path weren't followed. The energy of reaction is that of the products' lowest form found. Where the film relaxed lower once the gas was taken away, energies count from that. Rates are for one bond, by harmonic transition-state theory, with no tunnelling or back reaction. Only the molecule, M, X and X's own H vibrate, none more softly than 60 cm⁻¹. A prefactor goes with the barrier as given, and so holds the zero-point term. The rate at 1 bar is the rate once there times the chance that a molecule is there, in equilibrium with an ideal gas, and free energies have each gas at 1 bar. The film needn't last at these temperatures.", "search": "The cells have 432 such bonds. The potential searched 24 at random, and 24 more whose tops or products were their cell's lowest in a quicker look at the rest. At the random ones it found a saddle at 24. Those counts aren't DFT's.", "summary_eV": {"the lowest top over the free gas": {"r²SCAN+rVV10": 0.21, "r²SCAN": 0.48, "rev-vdW-DF2": 0.31, "PBE0-D3(BJ)": 0.24}, "the barrier at the bond with the lowest top": {"r²SCAN+rVV10": 0.53, "r²SCAN": 0.53, "rev-vdW-DF2": 0.52, "PBE0-D3(BJ)": 0.54}, "the lowest energy of reaction": {"r²SCAN+rVV10": -0.37, "r²SCAN": -0.15, "rev-vdW-DF2": -0.21, "PBE0-D3(BJ)": -0.42}, "a typical top over the free gas": {"r²SCAN+rVV10": 1.72, "r²SCAN": 1.97, "rev-vdW-DF2": 1.62, "PBE0-D3(BJ)": 1.76, "note": "It's over 3 bonds."}, "a typical barrier": {"r²SCAN+rVV10": 2.15, "r²SCAN": 2.15, "rev-vdW-DF2": 1.94, "PBE0-D3(BJ)": 2.17, "note": "It's over 3 bonds."}, "a typical energy of reaction": {"r²SCAN+rVV10": 0.97, "r²SCAN": 1.23, "rev-vdW-DF2": 0.94, "PBE0-D3(BJ)": 1.01, "note": "It's over 3 bonds."}}, "methods_agree_on": {"the sign of the lowest energy of reaction": true, "the sign of a typical energy of reaction": true, "the order of the bonds' tops": true, "the order of their energies of reaction": false}, "bonds": [{"cell": 2, "atoms_M_and_X": [77, 3], "chosen_for": "being typical", "outcome": "The path has one saddle. The barrier counts from another minimum of the molecule's, which lies 0.37 eV under the path's start. With the rest of the film held, the reacting atoms have no unstable vibration at the top, so their softest stands in for it, and any rate is rougher. The products' lowest form is 0.26 eV under the path's own end.", "over_the_free_gas_and_the_bare_film_eV": {"before the top": {"r²SCAN+rVV10": -0.32, "r²SCAN": -0.07, "rev-vdW-DF2": -0.2, "PBE0-D3(BJ)": -0.26}, "top": {"r²SCAN+rVV10": 1.77, "r²SCAN": 2.02, "rev-vdW-DF2": 1.7, "PBE0-D3(BJ)": 1.8}, "products": {"r²SCAN+rVV10": 0.9, "r²SCAN": 1.18, "rev-vdW-DF2": 0.91, "PBE0-D3(BJ)": 0.95}}, "barrier_eV": {"r²SCAN+rVV10": 2.09, "r²SCAN": 2.09, "rev-vdW-DF2": 1.89, "PBE0-D3(BJ)": 2.06}, "r²SCAN+rVV10": {"zero-point_energies_to_add_eV": {"before the top": 0.07, "top": 0.06, "products": 0.14}, "bare_film": {"M's_neighbours_Å": "O 1.60, O 1.60, O 1.62, O 1.63", "X's_neighbours_Å": "Si 1.62, Si 1.63", "angles_at_X_from_M_degrees": [125], "distances_Å": {"M–X": 1.63}, "Bader_charges": {"M": 3.27, "X": -1.63}, "gap_at_Γ_eV": {"r²SCAN+rVV10": 6.22, "PBE0-D3(BJ)": 8.25}}, "before the top": {"distances_Å": {"M–X": 1.62, "M–Y": 3.6, "Y–H": 1.02, "X–H": 5.33}, "Bader_charges": {"M": 3.28, "X": -1.63, "Y": -1.19, "H": 0.41}, "Y's_neighbours_Å": "H 1.02, H 1.02, H 1.02", "gap_at_Γ_eV": {"r²SCAN+rVV10": 4.55, "PBE0-D3(BJ)": 6.45}}, "top": {"distances_Å": {"M–X": 2.27, "M–Y": 1.77, "Y–H": 1.8, "X–H": 0.99}, "Bader_charges": {"M": 3.22, "X": -1.5, "Y": -1.56, "H": 0.68}, "gap_at_Γ_eV": {"r²SCAN+rVV10": 4.78, "PBE0-D3(BJ)": 6.71}}, "products": {"distances_Å": {"M–X": 2.69, "M–Y": 1.77, "Y–H": 3.21, "X–H": 0.97}, "Bader_charges": {"M": 3.23, "X": -1.44, "Y": -1.66, "H": 0.63}, "Y's_neighbours_Å": "H 1.02, H 1.02, Si 1.77, Si 2.00", "other_bonds_changed": {"made": {"Si–N(Y)": 1}}, "gap_at_Γ_eV": {"r²SCAN+rVV10": 5.84, "PBE0-D3(BJ)": 7.87}}, "atoms_about_M_at_the_top_Å": "Si(M) 0.00 0.00 0.00; O 0.20 -0.29 1.59; O 0.48 1.58 -0.01; O -1.51 0.28 -0.62; N(Y) 0.15 -1.60 -0.74; O(X) 2.08 -0.22 -0.90; H -0.60 -2.19 -0.39; H -0.01 -1.55 -1.75; H(H) 1.89 -1.18 -0.97; Si -1.97 0.87 -2.04; O 0.11 -2.84 1.94; Si 3.50 0.32 -0.31; O 3.22 0.95 1.14; O 1.80 -3.07 -2.62; O 1.53 -4.15 -0.14; O 4.04 1.52 -1.24; O 4.50 -0.92 -0.17; O -0.36 -4.32 -1.82; O 3.44 -1.11 -3.40", "rates": {"25 °C": {"log10_prefactor_per_s": 11.7, "log10_rate_once_there_per_s": -23.6, "log10_rate_at_1_bar_per_s": -26.0, "its_range_over_the_methods": [-30.3, -24.8], "free_energy_of_reaction_eV": 1.5}, "400 °C": {"log10_prefactor_per_s": 11.4, "log10_rate_once_there_per_s": -4.3, "log10_rate_at_1_bar_per_s": -8.9, "its_range_over_the_methods": [-10.8, -8.3], "free_energy_of_reaction_eV": 2.14}, "900 °C": {"log10_prefactor_per_s": 11.3, "log10_rate_once_there_per_s": 2.3, "log10_rate_at_1_bar_per_s": -2.9, "its_range_over_the_methods": [-3.9, -2.5], "free_energy_of_reaction_eV": 2.94}}}}, {"cell": 2, "atoms_M_and_X": [86, 33], "chosen_for": "being typical", "outcome": "The path has one saddle. The barrier counts from another minimum of the molecule's, which lies 1.06 eV under the path's start. The molecule rests on another atom than M, and the barrier includes its move from there, where it may split more easily.", "over_the_free_gas_and_the_bare_film_eV": {"before the top": {"r²SCAN+rVV10": -0.35, "r²SCAN": -0.08, "rev-vdW-DF2": -0.17, "PBE0-D3(BJ)": -0.35}, "top": {"r²SCAN+rVV10": 1.68, "r²SCAN": 1.95, "rev-vdW-DF2": 1.55, "PBE0-D3(BJ)": 1.73}, "products": {"r²SCAN+rVV10": 1.04, "r²SCAN": 1.31, "rev-vdW-DF2": 0.92, "PBE0-D3(BJ)": 1.11}}, "barrier_eV": {"r²SCAN+rVV10": 2.03, "r²SCAN": 2.03, "rev-vdW-DF2": 1.72, "PBE0-D3(BJ)": 2.09}, "r²SCAN+rVV10": {"zero-point_energies_to_add_eV": {"before the top": 0.19, "top": 0.08, "products": 0.09}, "top's_imaginary_wavenumber_with_the_rest_of_the_film_held_per_cm": 163, "bare_film": {"M's_neighbours_Å": "O 1.62, O 1.63, O 1.63, O 1.64", "X's_neighbours_Å": "Si 1.62, Si 1.63", "angles_at_X_from_M_degrees": [126], "distances_Å": {"M–X": 1.63}, "Bader_charges": {"M": 3.26, "X": -1.63}, "gap_at_Γ_eV": {"r²SCAN+rVV10": 6.22, "PBE0-D3(BJ)": 8.25}}, "before the top": {"distances_Å": {"M–X": 1.63, "M–Y": 3.7, "Y–H": 1.01, "X–H": 2.1}, "Bader_charges": {"M": 3.26, "X": -1.63, "Y": -1.34, "H": 0.46}, "Y's_neighbours_Å": "H 1.01, H 1.02, H 1.02, Si 1.94", "other_bonds_changed": {"made": {"Si–N(Y)": 1}}, "gap_at_Γ_eV": {"r²SCAN+rVV10": 5.49, "PBE0-D3(BJ)": 7.52}}, "top": {"distances_Å": {"M–X": 2.46, "M–Y": 1.84, "Y–H": 1.08, "X–H": 1.46}, "Bader_charges": {"M": 3.21, "X": -1.54, "Y": -1.54, "H": 0.58}, "gap_at_Γ_eV": {"r²SCAN+rVV10": 5.08, "PBE0-D3(BJ)": 7.04}}, "products": {"distances_Å": {"M–X": 3.26, "M–Y": 1.73, "Y–H": 1.57, "X–H": 1.01}, "Bader_charges": {"M": 3.23, "X": -1.5, "Y": -1.64, "H": 0.65}, "Y's_neighbours_Å": "H 1.02, H 1.02, Si 1.73", "gap_at_Γ_eV": {"r²SCAN+rVV10": 5.29, "PBE0-D3(BJ)": 7.21}}, "atoms_about_M_at_the_top_Å": "Si(M) 0.00 0.00 0.00; O -0.93 -0.64 1.17; O -1.04 0.63 -1.10; O 0.97 1.19 0.59; N(Y) 1.03 -0.79 -1.30; H(H) 1.29 -1.69 -0.76; H 1.90 -0.26 -1.48; O(X) 1.13 -2.09 0.64; H 0.58 -0.96 -2.20; Si 2.36 -1.89 1.58; O 2.07 -0.77 2.72; O -0.94 -3.30 1.80; O 3.63 -1.29 0.75; O 1.61 -2.11 -3.65; O 2.82 -3.31 2.25; O 3.47 -3.11 -2.06", "rates": {"25 °C": {"log10_prefactor_per_s": 14.8, "log10_rate_once_there_per_s": -19.5, "log10_rate_at_1_bar_per_s": -24.8, "its_range_over_the_methods": [-29.3, -22.6], "free_energy_of_reaction_eV": 1.59}, "400 °C": {"log10_prefactor_per_s": 13.9, "log10_rate_once_there_per_s": -1.3, "log10_rate_at_1_bar_per_s": -8.5, "its_range_over_the_methods": [-10.5, -7.5], "free_energy_of_reaction_eV": 2.22}, "900 °C": {"log10_prefactor_per_s": 13.6, "log10_rate_once_there_per_s": 4.9, "log10_rate_at_1_bar_per_s": -2.8, "its_range_over_the_methods": [-3.9, -2.2], "free_energy_of_reaction_eV": 3.01}}}}, {"cell": 2, "atoms_M_and_X": [106, 51], "chosen_for": "a low top and low products", "outcome": "The path has one saddle.", "over_the_free_gas_and_the_bare_film_eV": {"before the top": {"r²SCAN+rVV10": -0.33, "r²SCAN": -0.06, "rev-vdW-DF2": -0.21, "PBE0-D3(BJ)": -0.3}, "top": {"r²SCAN+rVV10": 0.21, "r²SCAN": 0.48, "rev-vdW-DF2": 0.31, "PBE0-D3(BJ)": 0.24}, "products": {"r²SCAN+rVV10": -0.32, "r²SCAN": -0.06, "rev-vdW-DF2": -0.1, "PBE0-D3(BJ)": -0.32}}, "barrier_eV": {"r²SCAN+rVV10": 0.53, "r²SCAN": 0.53, "rev-vdW-DF2": 0.52, "PBE0-D3(BJ)": 0.54}, "r²SCAN+rVV10": {"zero-point_energies_to_add_eV": {"before the top": 0.17, "top": 0.1, "products": 0.1}, "top's_imaginary_wavenumber_with_the_rest_of_the_film_held_per_cm": 100, "bare_film": {"M's_neighbours_Å": "O 1.61, O 1.62, O 1.63, O 1.65", "X's_neighbours_Å": "Si 1.64, Si 1.65", "angles_at_X_from_M_degrees": [157], "distances_Å": {"M–X": 1.65}, "Bader_charges": {"M": 3.27, "X": -1.64}, "gap_at_Γ_eV": {"r²SCAN+rVV10": 6.22, "PBE0-D3(BJ)": 8.25}}, "before the top": {"distances_Å": {"M–X": 1.76, "M–Y": 1.95, "Y–H": 1.03, "X–H": 2.35}, "Bader_charges": {"M": 3.26, "X": -1.63, "Y": -1.38, "H": 0.48}, "Y's_neighbours_Å": "H 1.02, H 1.03, H 1.03, Si 1.95", "gap_at_Γ_eV": {"r²SCAN+rVV10": 5.74, "PBE0-D3(BJ)": 7.78}}, "top": {"distances_Å": {"M–X": 2.44, "M–Y": 1.84, "Y–H": 1.06, "X–H": 1.63}, "Bader_charges": {"M": 3.23, "X": -1.56, "Y": -1.5, "H": 0.56}, "gap_at_Γ_eV": {"r²SCAN+rVV10": 5.04, "PBE0-D3(BJ)": 7.0}}, "products": {"distances_Å": {"M–X": 2.94, "M–Y": 1.73, "Y–H": 1.61, "X–H": 1.0}, "Bader_charges": {"M": 3.23, "X": -1.51, "Y": -1.62, "H": 0.66}, "Y's_neighbours_Å": "H 1.02, H 1.02, Si 1.73", "gap_at_Γ_eV": {"r²SCAN+rVV10": 5.46, "PBE0-D3(BJ)": 7.37}}, "atoms_about_M_at_the_top_Å": "Si(M) 0.00 0.00 0.00; O -1.46 -0.54 -0.37; O 0.62 1.06 -1.05; O -0.30 0.73 1.45; N(Y) 1.29 -1.14 0.65; H(H) 1.56 -1.63 -0.25; O(X) 0.59 -1.79 -1.55; H 0.91 -1.89 1.24; H 2.04 -0.69 1.17; Si -0.61 0.04 2.90; O 3.53 0.68 -0.01; Si 0.62 -3.24 -2.13; Si 3.81 -0.14 -1.38; O 3.76 -1.73 -1.09; O -0.37 -4.35 -1.41; O 0.06 -3.21 -3.67; O 2.06 -3.98 -2.02", "rates": {"25 °C": {"log10_prefactor_per_s": 13.9, "log10_rate_once_there_per_s": 4.8, "log10_rate_at_1_bar_per_s": -0.2, "its_range_over_the_methods": [-4.8, -0.2], "free_energy_of_reaction_eV": 0.24}, "400 °C": {"log10_prefactor_per_s": 13.4, "log10_rate_once_there_per_s": 9.4, "log10_rate_at_1_bar_per_s": 2.4, "its_range_over_the_methods": [0.4, 2.4], "free_energy_of_reaction_eV": 0.88}, "900 °C": {"log10_prefactor_per_s": 13.3, "log10_rate_once_there_per_s": 11.0, "log10_rate_at_1_bar_per_s": 3.5, "its_range_over_the_methods": [2.3, 3.5], "free_energy_of_reaction_eV": 1.67}}}}, {"cell": 3, "atoms_M_and_X": [93, 42], "chosen_for": "a low top", "outcome": "The path has one saddle. The barrier counts from another minimum of the molecule's, which lies 0.21 eV under the path's start. The molecule rests on another atom than M, and the barrier includes its move from there, where it may split more easily.", "over_the_free_gas_and_the_bare_film_eV": {"before the top": {"r²SCAN+rVV10": -0.62, "r²SCAN": -0.39, "rev-vdW-DF2": -0.6, "PBE0-D3(BJ)": -0.59}, "top": {"r²SCAN+rVV10": 0.37, "r²SCAN": 0.6, "rev-vdW-DF2": 0.39, "PBE0-D3(BJ)": 0.37}, "products": {"r²SCAN+rVV10": -0.37, "r²SCAN": -0.15, "rev-vdW-DF2": -0.21, "PBE0-D3(BJ)": -0.42}}, "barrier_eV": {"r²SCAN+rVV10": 0.99, "r²SCAN": 0.99, "rev-vdW-DF2": 0.99, "PBE0-D3(BJ)": 0.96}, "r²SCAN+rVV10": {"zero-point_energies_to_add_eV": {"before the top": 0.14, "top": 0.05, "products": 0.08}, "top's_imaginary_wavenumber_with_the_rest_of_the_film_held_per_cm": 261, "bare_film": {"M's_neighbours_Å": "O 1.60, O 1.60, O 1.62, O 1.63", "X's_neighbours_Å": "Si 1.62, Si 1.63", "angles_at_X_from_M_degrees": [143], "distances_Å": {"M–X": 1.63}, "Bader_charges": {"M": 3.27, "X": -1.62}, "gap_at_Γ_eV": {"r²SCAN+rVV10": 6.23, "PBE0-D3(BJ)": 8.24}}, "before the top": {"distances_Å": {"M–X": 1.63, "M–Y": 4.97, "Y–H": 1.02, "X–H": 3.47}, "Bader_charges": {"M": 3.27, "X": -1.63, "Y": -1.28, "H": 0.44}, "Y's_neighbours_Å": "H 1.02, H 1.02, H 1.02, Si 2.08", "other_bonds_changed": {"made": {"Si–N(Y)": 1}}, "gap_at_Γ_eV": {"r²SCAN+rVV10": 5.58, "PBE0-D3(BJ)": 7.61}}, "top": {"distances_Å": {"M–X": 2.39, "M–Y": 1.82, "Y–H": 1.12, "X–H": 1.45}, "Bader_charges": {"M": 3.23, "X": -1.52, "Y": -1.52, "H": 0.57}, "gap_at_Γ_eV": {"r²SCAN+rVV10": 5.09, "PBE0-D3(BJ)": 7.06}}, "products": {"distances_Å": {"M–X": 3.15, "M–Y": 1.71, "Y–H": 1.79, "X–H": 0.99}, "Bader_charges": {"M": 3.23, "X": -1.48, "Y": -1.65, "H": 0.64}, "Y's_neighbours_Å": "H 1.02, H 1.02, Si 1.71", "gap_at_Γ_eV": {"r²SCAN+rVV10": 5.45, "PBE0-D3(BJ)": 7.34}}, "atoms_about_M_at_the_top_Å": "Si(M) 0.00 0.00 0.00; O 0.87 1.15 0.67; O 0.76 -1.14 -0.83; O -0.64 -0.80 1.29; N(Y) -1.51 0.56 -0.84; H(H) -0.92 1.03 -1.66; O(X) 0.47 1.38 -1.89; H -2.03 1.28 -0.32; H -2.16 -0.17 -1.14; Si -2.01 -0.57 2.10; Si 0.57 2.95 -1.94; O 1.47 3.66 -0.79; O -2.29 -0.95 -3.22; O -0.96 3.60 -1.76; O 1.15 3.53 -3.36", "rates": {"25 °C": {"log10_prefactor_per_s": 14.1, "log10_rate_once_there_per_s": -2.6, "log10_rate_at_1_bar_per_s": -2.7, "its_range_over_the_methods": [-5.9, -2.4], "free_energy_of_reaction_eV": 0.17}, "400 °C": {"log10_prefactor_per_s": 13.2, "log10_rate_once_there_per_s": 5.8, "log10_rate_at_1_bar_per_s": 1.6, "its_range_over_the_methods": [-0.1, 1.6], "free_energy_of_reaction_eV": 0.78}, "900 °C": {"log10_prefactor_per_s": 13.0, "log10_rate_once_there_per_s": 8.7, "log10_rate_at_1_bar_per_s": 3.1, "its_range_over_the_methods": [2.1, 3.1], "free_energy_of_reaction_eV": 1.53}}}}, {"cell": 3, "atoms_M_and_X": [101, 16], "chosen_for": "being typical", "outcome": "The path has one saddle. The barrier counts from another minimum of the molecule's, which lies 0.55 eV under the path's start. The molecule rests on another atom than M, and the barrier includes its move from there, where it may split more easily.", "over_the_free_gas_and_the_bare_film_eV": {"before the top": {"r²SCAN+rVV10": -0.64, "r²SCAN": -0.41, "rev-vdW-DF2": -0.6, "PBE0-D3(BJ)": -0.62}, "top": {"r²SCAN+rVV10": 1.7, "r²SCAN": 1.93, "rev-vdW-DF2": 1.61, "PBE0-D3(BJ)": 1.73}, "products": {"r²SCAN+rVV10": 0.97, "r²SCAN": 1.19, "rev-vdW-DF2": 0.98, "PBE0-D3(BJ)": 0.96}}, "barrier_eV": {"r²SCAN+rVV10": 2.34, "r²SCAN": 2.33, "rev-vdW-DF2": 2.21, "PBE0-D3(BJ)": 2.35}, "r²SCAN+rVV10": {"zero-point_energies_to_add_eV": {"before the top": 0.16, "top": 0.02, "products": 0.09}, "top's_imaginary_wavenumber_with_the_rest_of_the_film_held_per_cm": 511, "bare_film": {"M's_neighbours_Å": "O 1.59, O 1.60, O 1.61, O 1.63", "X's_neighbours_Å": "Si 1.61, Si 1.61", "angles_at_X_from_M_degrees": [158], "distances_Å": {"M–X": 1.61}, "Bader_charges": {"M": 3.27, "X": -1.64}, "gap_at_Γ_eV": {"r²SCAN+rVV10": 6.23, "PBE0-D3(BJ)": 8.24}}, "before the top": {"distances_Å": {"M–X": 1.61, "M–Y": 3.77, "Y–H": 1.02, "X–H": 2.84}, "Bader_charges": {"M": 3.27, "X": -1.64, "Y": -1.33, "H": 0.47}, "Y's_neighbours_Å": "H 1.02, H 1.02, H 1.02, Si 2.02", "other_bonds_changed": {"made": {"Si–N(Y)": 1}}, "gap_at_Γ_eV": {"r²SCAN+rVV10": 5.83, "PBE0-D3(BJ)": 7.85}}, "top": {"distances_Å": {"M–X": 2.43, "M–Y": 1.82, "Y–H": 1.16, "X–H": 1.33}, "Bader_charges": {"M": 3.21, "X": -1.51, "Y": -1.52, "H": 0.57}, "gap_at_Γ_eV": {"r²SCAN+rVV10": 5.16, "PBE0-D3(BJ)": 7.11}}, "products": {"distances_Å": {"M–X": 3.36, "M–Y": 1.7, "Y–H": 1.89, "X–H": 0.98}, "Bader_charges": {"M": 3.22, "X": -1.47, "Y": -1.67, "H": 0.65}, "Y's_neighbours_Å": "H 1.01, H 1.02, Si 1.70", "gap_at_Γ_eV": {"r²SCAN+rVV10": 5.2, "PBE0-D3(BJ)": 7.1}}, "atoms_about_M_at_the_top_Å": "Si(M) 0.00 0.00 0.00; O 0.52 -0.42 -1.45; O 0.07 -1.32 0.95; O 1.02 1.01 0.79; N(Y) -1.80 0.03 -0.26; H(H) -1.69 0.93 -0.98; H -2.14 -0.88 -0.58; O(X) -0.86 1.96 -1.15; H -2.35 0.31 0.55; Si -0.65 -1.65 2.34; Si 2.49 1.53 0.30; O -2.11 -0.91 2.41; Si -1.60 3.25 -0.59; O -1.32 3.52 1.03; O -3.23 3.05 -0.63; O -0.96 4.55 -1.39", "rates": {"25 °C": {"log10_prefactor_per_s": 14.9, "log10_rate_once_there_per_s": -24.6, "log10_rate_at_1_bar_per_s": -24.7, "its_range_over_the_methods": [-27.9, -22.8], "free_energy_of_reaction_eV": 1.51}, "400 °C": {"log10_prefactor_per_s": 13.7, "log10_rate_once_there_per_s": -3.8, "log10_rate_at_1_bar_per_s": -8.1, "its_range_over_the_methods": [-9.8, -7.4], "free_energy_of_reaction_eV": 2.12}, "900 °C": {"log10_prefactor_per_s": 13.4, "log10_rate_once_there_per_s": 3.4, "log10_rate_at_1_bar_per_s": -2.4, "its_range_over_the_methods": [-3.4, -2.0], "free_energy_of_reaction_eV": 2.88}}}}], "run_times": ["r²SCAN+rVV10 relaxation of the film alone, in VASP, 3 runs (108 atoms): 171 to 280 s each on 16 vCPUs (AMD EPYC, Intel Xeon).", "a search for the reaction's paths with the learned potential PET-MAD and D3(BJ), 3 runs (112 atoms): 4,437 to 5,157 s each on 8 vCPUs (AMD EPYC).", "r²SCAN+rVV10 search for the saddle and its two sides, in VASP, with the learned potential PET-MAD choosing the steps, 5 runs (112 atoms): 1,462 to 2,605 s each on 16 vCPUs (AMD EPYC).", "r²SCAN+rVV10 relaxation of the products, in VASP, with the learned potential PET-MAD choosing the steps, 5 runs (112 atoms): 165 to 361 s each on 16 vCPUs (AMD EPYC, Intel Xeon).", "single points in r²SCAN+rVV10, then rev-vdW-DF2, then r²SCAN, then PBE0-D3(BJ), in VASP, 18 runs (4 to 112 atoms): 165 to 3,034 s each on 16 vCPUs (AMD EPYC, Intel Xeon).", "r²SCAN+rVV10 vibrations of the reacting atoms, by finite differences, in VASP, 20 runs (108 to 112 atoms): 441 to 2,577 s each on 16 vCPUs (AMD EPYC, Intel Xeon).", "r²SCAN+rVV10 single points with no spin, opposed spins and as a triplet, in VASP, 10 runs (112 atoms): 569 to 2,615 s each on 16 vCPUs (AMD EPYC, Intel Xeon).", "r²SCAN+rVV10 relaxation of the film once the gas is taken out, in VASP, with the learned potential PET-MAD choosing the steps, 5 runs (108 atoms): 281 to 563 s each on 16 vCPUs (AMD EPYC, Intel Xeon).", "r²SCAN+rVV10 relaxation and vibrations of the free gas, in VASP (4 atoms): 650 s on 16 vCPUs (Intel Xeon)."]}